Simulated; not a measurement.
{"formula": "C15H16O2S", "space_group": "P-1", "property": "effective masses", "method": {"name": "r²SCAN+rVV10 without spin–orbit coupling or phonons, as the bare bands' conductivity masses, averaged over each edge's carriers at 300 K", "program": "The DFT code and BoltzTraP2 26.3.1"}, "notes": ["A carrier's mass is the harmonic mean over directions.", "The distance to the next band is the least at one k-point, among the states within 0.1 eV of the edge.", "A density-of-states mass gives the effective density of states at 300 K, and can lie under the conductivity mass where a band isn't parabolic.", "Values are capped at 50 mₑ. A heavier mass is only rough, and the interpolation's noise can make it far too light.", "Coordinates of k are in the reciprocal axes of the conventional cell.", "The remaining notes are on the crystal's structure and ground state.", "In a crystal of molecules, the gap in r²SCAN+rVV10 was typically 35 to 45% narrower than by G₀W₀ in our tests."], "caution": "Some of these results are doubtful; see the notes after them.", "structure": {"cell": {"a": 6.917, "b": 8.642, "c": 10.465, "alpha": 91.65, "beta": 99.81, "gamma": 95.59}, "sites": [["C", "2i", 0.0263, 0.2976, 0.0504], ["C", "2i", 0.0953, 0.885, 0.7946], ["C", "2i", 0.0804, 0.2265, 0.182], ["C", "2i", 0.1175, 0.5074, 0.2747], ["C", "2i", 0.1338, 0.3509, 0.2921], ["C", "2i", 0.1523, 0.7787, 0.3591], ["C", "2i", 0.1743, 0.6171, 0.379], ["C", "2i", 0.2046, 0.3064, 0.4176], ["C", "2i", 0.2521, 0.5698, 0.5036], ["C", "2i", 0.2574, 0.1331, 0.1775], ["C", "2i", 0.2665, 0.4109, 0.5246], ["C", "2i", 0.3425, 0.3537, 0.651], ["C", "2i", 0.3765, 0.2021, 0.6788], ["C", "2i", 0.4525, 0.183, 0.8106], ["C", "2i", 0.4761, 0.3195, 0.8839], ["H", "2i", 0.0088, 0.7951, 0.0257], ["H", "2i", 0.0652, 0.9373, 0.7004], ["H", "2i", 0.103, 0.6383, 0.9535], ["H", "2i", 0.0616, 0.5499, 0.1806], ["H", "2i", 0.1273, 0.9793, 0.8695], ["H", "2i", 0.0883, 0.808, 0.2599], ["H", "2i", 0.1484, 0.3761, 0.0278], ["H", "2i", 0.227, 0.8238, 0.7977], ["H", "2i", 0.2124, 0.1835, 0.433], ["H", "2i", 0.2215, 0.0465, 0.0964], ["H", "2i", 0.2821, 0.7779, 0.5659], ["H", "2i", 0.2953, 0.0717, 0.2666], ["H", "2i", 0.349, 0.1075, 0.6059], ["H", "2i", 0.3873, 0.2093, 0.1643], ["H", "2i", 0.4874, 0.0728, 0.8499], ["H", "2i", 0.4693, 0.662, 0.0133], ["O", "2i", 0.1985, 0.8836, 0.4454], ["O", "2i", 0.3116, 0.6752, 0.6016], ["S", "2i", 0.4063, 0.4712, 0.7921]], "relaxed_in": "r²SCAN+rVV10", "starting_structure": "a measured one from the Crystallography Open Database"}, "values": {"electron_mass_mₑ": 5.0, "electron_masses_by_direction_mₑ": {"at 12° from [1−10]": 2.4, "along [110]": 6.0, "normal to the ab plane": "over 50"}, "electron_density_of_states_mass_mₑ": 4.8, "effective_density_of_conduction_states_at_300_K_per_cm3": 2.7e+20, "conduction_bottom_at": "zone-boundary point k = (0.5, −0.5, 0)", "distance_to_the_next_conduction_band_eV": 0.08, "hole_mass_mₑ": 20, "hole_masses_by_direction_mₑ": {"at 17° from a": 9.7, "at 17° from the normal to the ac plane": 22, "normal to the ab plane": "over 50"}, "hole_density_of_states_mass_mₑ": 9.4, "effective_density_of_valence_states_at_300_K_per_cm3": 7.3e+20, "valence_top_at": "zone-boundary point k = (0, 0.5, −0.5)", "distance_to_the_next_valence_band_eV": 0.22}, "ground_state": {"method": "r²SCAN+rVV10", "program": "dft", "energy_above_hull_meV_per_atom": 150, "magnetic_order": "none"}, "notes_on_the_results": {"notes": ["Electrons, whose edge lies at the zone-boundary point k = (0.5, −0.5, 0): 2.40 mₑ at 12° from [1−10], 5.98 along [110] and 88 normal to the ab plane, with a harmonic mean of 5.04. Their density-of-states mass, with all bands and valleys, is 4.82 mₑ. At the edge's own wavevector, the next band lies 0.14 eV higher. Among the states within 0.1 eV of the edge, that vertical distance falls to about 0.08 eV.", "Holes, whose edge lies at the zone-boundary point k = (0, 0.5, −0.5): 9.69 mₑ at 17° from a, 22.3 at 17° from the normal to the ac plane and 920 normal to the ab plane, with a harmonic mean of 20.1. Their density-of-states mass, with all bands and valleys, is 9.44 mₑ. At the edge's own wavevector, the next band lies 0.30 eV lower. Among the states within 0.1 eV of the edge, that vertical distance falls to about 0.22 eV.", "HSE06 puts the valence top at zone-boundary point k = (0, 0.5, 0), so the holes' masses may differ from these.", "The remaining notes are on the crystal's structure and ground state.", "Its volume ends 8% smaller than in the measured structure from which it began. The calculation leaves out thermal and zero-point expansion."], "on_the_method": {"known_error": "We have no test on crystals of molecules or on bands as narrow as its electrons' and holes', whose masses depend strongly on the functional, and whose real carriers often hop as small polarons."}}, "run_times": {"this_property": ["r²SCAN+rVV10 single point with band energies, 5 runs (68 atoms, 18 k-points): from 9 s (bands at 1 k-point) to 2.0 min (bands at 320 k-points) on 16 vCPUs, summing to 4.7 min.", "BoltzTraP2, band interpolation and Boltzmann transport (68 atoms, 4 bands, 259 irreducible k-points): 2 s on 4 vCPUs (Intel Xeon).", "Together these used 76 vCPU-minutes."]}}